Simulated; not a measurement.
{"formula": "CaBi2InO6", "space_group": "R3", "property": "band gap", "method": {"name": "HSE06, without phonons or spin–orbit coupling, but for the values that name the coupling", "program": "dft", "known_error": "We have no test on such magnets, and in our tests on 44 magnetic insulators of 3d metals HSE06 missed the measured gap by 0.7 eV on average."}, "notes": ["The least direct gap is taken within one spin.", "HSE06's band edges were sought on its k-mesh, at points where the ground state's bands lie at or near their edges, and where its own levels pointed to a narrower gap. So a place that symmetry doesn't fix is usually taken from those bands, and is only rough.", "That is with the moments along c, and is only an estimate, since a magnet's band edges may be other states in the two methods.", "Coordinates of k are in the reciprocal axes of the conventional cell.", "The remaining notes are on the crystal's structure and ground state.", "r²SCAN can choose the wrong magnetic order, or give one to a crystal that really has none."], "caution": "The crystal's structure or ground state is in some doubt; see the notes after the results.", "structure": {"cell": {"a": 5.817, "c": 15.148}, "sites": [["Ca", "3a", 0, 0, 0], ["Bi", "3a", 0, 0, 0.2146], ["Bi", "3a", 0, 0, 0.7208], ["In", "3a", 0, 0, 0.5069], ["O", "9b", 0.0344, 0.306, 0.1139], ["O", "9b", 0.0551, 0.674, 0.2757]], "relaxed_in": "r²SCAN", "starting_structure": "a calculated one from the Alexandria database"}, "values": {"band_gap_eV": 0.71, "gap_type": "between opposite spins", "valence_top_at": "Γ", "conduction_bottom_at": "zone-boundary point k = (0, 0, 1.5)", "least_direct_gap_eV": 1.35, "least_direct_gap_at": "near k = (0.15, 0, 1.48)", "band_gap_with_spin_orbit_eV": 0.71, "sizes_of_the_largest_moments_within_atomic_spheres_μB": {"O": 0.17, "Bi": 0.12}}, "ground_state": {"method": "r²SCAN", "program": "dft", "energy_above_hull_meV_per_atom": 76, "band_gap_eV": 0.17, "band_gap_with_spin_orbit_eV": 0.17, "magnetic_order": "ferromagnetic", "kind_of_order_is_decided_in_this_method": false}, "notes_on_the_results": {"notes": ["The valence top is in the majority spin, and the conduction bottom in the other.", "Spin–orbit coupling doesn't change the gap in r²SCAN on this structure, and so is taken not to change HSE06's.", "The coupling changes the ground state's gap by at most a third, and on average narrows its direct gaps by under a third of the least one, so the bands are taken not to be inverted by it.", "The remaining notes are on the crystal's structure and ground state.", "The magnetic order is undecided, since the lowest states are too close to rank with confidence.", "The gap depends on the order: in r²SCAN and on the same k-points, another state, with opposed spins and no net moment, has a gap that is 0.23 eV wider.", "By the formula's charges, its Bi has a partly filled s shell, so in the real crystal those ions may split into two valences, and have no moments. In our tests the lowest forms of BaBiO₃, SrBiO₃ and BiO₂ had two Bi sites and no moments."]}, "run_times": {"this_property": ["HSE06 single point with band energies, 3 runs (10 atoms, 4×4×4 k-mesh, spin-polarised): from 51 s (bands at 1 k-point) to 66 s (bands at 14 k-points) on 16 vCPUs (Intel Xeon), summing to 3.0 min."]}}